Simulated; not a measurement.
{"formula": "Mn4Co11Ga5", "space_group": "R-3m", "property": "electric field gradients and quadrupole couplings", "method": {"name": "r²SCAN", "program": "dft", "known_error": "In our tests on 74 crystals, none a known magnet or with a U, 83 quadrupole couplings lay typically 10% from the measured ones, but small ones can be far off, and in four salts with nearly degenerate d orbitals Fe's Mössbauer splittings were mostly 1.6 to 3 times too large."}, "notes": ["The gradients are for atoms at rest. Vzz is the tensor's principal value of largest size. A coupling is the size of eQVzz/h, for the isotope's tabulated quadrupole moment Q (Stone, IAEA, INDC(NDS)-0833, 2021). A site's number counts its element's sites in the structure's order.", "The gradients are those of the magnetic state, whose order, uneven filling of the orbitals or slight distortion can give a site a gradient or an asymmetry that the structure's symmetry forbids. Where it makes a site's atoms differ, the largest is given. An NQR line leaves out the hyperfine field of that order, which would split it.", "The remaining notes are on the crystal's structure and ground state.", "r²SCAN can give a metal moments that are too large, or that the real one lacks, and can choose the wrong order."], "caution": "Some of these results are doubtful; see the notes after them.", "structure": {"cell": {"a": 4.027, "c": 49.417}, "sites": [["Mn", "6c", 0, 0, 0.2011], ["Mn", "6c", 0, 0, 0.3999], ["Co", "3a", 0, 0, 0], ["Co", "6c", 0, 0, 0.0488], ["Co", "6c", 0, 0, 0.1508], ["Co", "6c", 0, 0, 0.25], ["Co", "6c", 0, 0, 0.3488], ["Co", "6c", 0, 0, 0.4502], ["Ga", "3b", 0, 0, 0.5], ["Ga", "6c", 0, 0, 0.0996], ["Ga", "6c", 0, 0, 0.299]], "relaxed_in": "r²SCAN", "starting_structure": "a guess, made by putting other elements into another crystal's structure, and relaxing or resizing it with learned potentials"}, "values": {"sites": {"Mn1": {"Vzz_1e21_V_per_m2": 0.38, "asymmetry": 0.0, "isotope": "55Mn", "quadrupole_coupling_size_MHz": 2.99, "highest_NQR_line_MHz": 0.898}, "Mn2": {"Vzz_1e21_V_per_m2": -0.01}, "Co1": {"Vzz_1e21_V_per_m2": -0.3, "asymmetry": 0.0, "isotope": "59Co", "quadrupole_coupling_size_MHz": 3.0, "highest_NQR_line_MHz": 0.643}, "Co2": {"Vzz_1e21_V_per_m2": 1.71, "asymmetry": 0.0, "isotope": "59Co", "quadrupole_coupling_size_MHz": 17.4, "highest_NQR_line_MHz": 3.73}, "Co3": {"Vzz_1e21_V_per_m2": 1.45, "asymmetry": 0.0, "isotope": "59Co", "quadrupole_coupling_size_MHz": 14.8, "highest_NQR_line_MHz": 3.17}, "Co4": {"Vzz_1e21_V_per_m2": 0.18, "asymmetry": 0.0, "isotope": "59Co", "quadrupole_coupling_size_MHz": 1.82, "highest_NQR_line_MHz": 0.389}, "Co5": {"Vzz_1e21_V_per_m2": -2.42, "asymmetry": 0.0, "isotope": "59Co", "quadrupole_coupling_size_MHz": 24.6, "highest_NQR_line_MHz": 5.26}, "Co6": {"Vzz_1e21_V_per_m2": 0.19, "asymmetry": 0.0, "isotope": "59Co", "quadrupole_coupling_size_MHz": 1.97, "highest_NQR_line_MHz": 0.423}, "Ga1": {"Vzz_1e21_V_per_m2": -0.14, "asymmetry": 0.0, "Vzz_axis": "along c (towards a neighbouring Co)", "isotope": "69Ga", "quadrupole_coupling_size_MHz": 0.598, "highest_NQR_line_MHz": 0.299}, "Ga2": {"Vzz_1e21_V_per_m2": 1.45, "asymmetry": 0.0, "Vzz_axis": "along c (towards a neighbouring Co)", "isotope": "69Ga", "quadrupole_coupling_size_MHz": 5.99, "highest_NQR_line_MHz": 2.99}, "Ga3": {"Vzz_1e21_V_per_m2": -0.56, "asymmetry": 0.0, "Vzz_axis": "along c (towards a neighbouring Co)", "isotope": "69Ga", "quadrupole_coupling_size_MHz": 2.33, "highest_NQR_line_MHz": 1.16}}}, "ground_state": {"method": "r²SCAN", "program": "dft", "energy_above_hull_meV_per_atom": 0, "magnetic_order": "antiferromagnetic", "kind_of_order_is_decided_in_this_method": false}, "notes_on_the_results": {"notes": ["At Ga1, a coarser mesh of k-points changes the gradient by 6%.", "At Ga3, a coarser mesh of k-points changes the gradient by 10%.", "By Löwdin's projections, Ga1's p orbital along the axis of Vzz holds 0.97 electrons, and the two across it 0.97 each on average; Ga2's p orbital along the axis of Vzz holds 0.94 electrons, and the two across it 0.96 each on average; Ga3's p orbital along the axis of Vzz holds 0.98 electrons, and the two across it 0.97 each on average. These counts move charge from anions to cations, so they compare only between sites with like neighbours, and to about 0.03 electron. In our tests an imbalance of under 0.2 electron followed the gradient poorly.", "At Mn1, Mn2, Co1, Co2, Co3, Co4, Co5 and Co6, a coarser mesh of k-points may change the gradient by up to a quarter, or by 0.04 × 10²¹ V/m² where it is small.", "At Mn2 the asymmetry comes out as 0.00, and 55Mn's coupling and highest NQR line as 0.087 and 0.026 MHz. Only Vzz is given as a value, and it shows only that the gradient is near zero, since in a metal so small a one may be mostly the k-mesh's noise.", "The remaining notes are on the crystal's structure and ground state.", "The magnetic order is undecided, since the lowest states are too close to rank with confidence."]}, "run_times": {"this_property": ["r²SCAN single point with electric field gradients, 2 runs (40 atoms, spin-polarised): 3.9 min (100 k-points) and 4.1 min (289 k-points) on 16 vCPUs (AMD EPYC).", "r²SCAN single point (40 atoms, 256 k-points, spin-polarised): 5.8 min on 16 vCPUs (AMD EPYC).", "Together these used 3.7 vCPU-hours."]}}